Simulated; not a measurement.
{"formula": "V5MoFe4", "space_group": "P4/mmm", "property": "Bader charges", "method": {"name": "r²SCAN, with Bader's analysis of the density", "program": "our DFT code", "known_error": "In our tests on over 100 crystals, our DFT code's and VASP's mean charges of an element differed by 0.01 e in the median, and by about 0.3 e at most, in perchlorates, where our DFT code's match a calculation with all the electrons."}, "notes": ["Sites are numbered by element in the order of the structure's list, and are given only where an element's atoms differ by 0.05 e or more.", "A Bader charge is not an oxidation state: in a salt it's usually smaller, and in an alloy it also counts how the atoms share the space.", "Our own script averages the atoms' charges, and gives any maximum of the density on a bond between two like atoms of a non-metal or metalloid to those atoms.", "Electrons between the atoms, as in an electride, count as an atom's unless the density has a maximum there.", "The remaining notes are on the crystal's structure and ground state.", "r²SCAN puts the magnetic metals Cr, Fe and Co too low in energy beside many of their compounds, so one that has been made can seem unstable, most of all where that element is among its competing phases.", "r²SCAN can give a metal moments that are too large, or that the real one lacks, and can choose the wrong order.", "r²SCAN's large moments on V made several metals' volumes over 5% too large in our tests."], "values": {"mean_charges_e": {"V": 0.76, "Mo": -0.69, "Fe": -0.78}, "charges_of_unlike_sites_e": {"V1": 0.79, "V2": 0.78, "V3": 0.72}, "mean_basin_volumes_Å3": {"V": 10.8, "Mo": 17.2, "Fe": 14.9}}, "structure": {"cell": {"a": 2.981, "c": 14.743}, "sites": [["V", "1a", 0, 0, 0], ["V", "2g", 0, 0, 0.1983], ["V", "2g", 0, 0, 0.3965], ["Mo", "1d", 0.5, 0.5, 0.5], ["Fe", "2h", 0.5, 0.5, 0.0998], ["Fe", "2h", 0.5, 0.5, 0.2973]], "relaxed_in": "r²SCAN", "starting_structure": "a calculated one from the Alexandria database"}, "ground_state": {"method": "r²SCAN", "program": "our DFT code", "energy_above_hull_meV_per_atom": 57, "magnetic_order": "ferrimagnetic"}, "run_times": {"this_property": ["Our DFT code, r²SCAN single point with Bader charges (10 atoms, 676 k-points, spin-polarised): 76 s on 4 vCPUs (AMD EPYC)."]}}